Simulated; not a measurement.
{"formula": "Cu2AlBSe4", "space_group": "I-4", "property": "Seebeck coefficient against doping and temperature", "of": {"carriers": "holes"}, "method": {"name": "Boltzmann equation at a constant relaxation time, on HSE06's bands with spin–orbit coupling, as our own script fitted them to its levels and r²SCAN's", "program": "The DFT code and BoltzTraP2 26.3.1"}, "notes": ["BoltzTraP2 interpolated the bands from 320 k-points that symmetry leaves distinct, and misses further points near the edges by about 1 meV.", "Each mass is that of one parabolic band with as many holes and the same conductivity or Seebeck coefficient.", "The values without an axis are for grains of all orientations side by side.", "While one sign of carrier conducts, the coefficient depends on how the relaxation time changes with energy, and not on its length. The second set of values has scattering in proportion to the density of states, which in doped crystals missed measurements by more, nearly always falling short, and sometimes had the wrong sign.", "Doping only moves the Fermi level in the static crystal's bands, which is crude at 10²¹ per cm³. Phonon drag and polarons are left out, and whether the crystal can be so doped or so heated isn't calculated.", "The remaining notes are on the crystal's structure and ground state.", "r²SCAN puts Cu's and Ag's filled d levels too high, so such a compound's gap is typically 0.6 to 1.1 eV too narrow, and can close."], "caution": "Some of these results are doubtful; see the notes after them.", "structure": {"cell": {"a": 5.424, "c": 10.442}, "sites": [["Cu", "2a", 0, 0, 0], ["Cu", "2c", 0, 0.5, 0.25], ["Al", "2b", 0, 0, 0.5], ["B", "2d", 0, 0.5, 0.75], ["Se", "8g", 0.222, 0.2754, 0.8645]], "relaxed_in": "r²SCAN", "starting_structure": "a calculated one from the Open Quantum Materials Database"}, "values": {"net_doping_per_cm3": [1e+18, 1e+19, 1e+20, 1e+21], "seebeck_coefficient_microvolt_per_K": {"300 K": [471, 282, 140, 63], "600 K": [623, 427, 248, 119], "900 K": [711, 514, 323, 161]}, "seebeck_coefficient_with_scattering_by_density_of_states_microvolt_per_K": {"300 K": [373, 186, 56, 8], "600 K": [498, 303, 130, 25], "900 K": [582, 385, 197, 57]}, "seebeck_coefficient_by_axis_microvolt_per_K": {"a": {"300 K": [486, 295, 144, 61], "600 K": [628, 431, 249, 118], "900 K": [713, 515, 323, 162]}, "c": {"300 K": [448, 262, 133, 66], "600 K": [616, 420, 246, 120], "900 K": [709, 511, 321, 160]}}, "conductivity_over_relaxation_time_1e18_per_ohm_m_s": {"300 K": [0.042, 0.41, 3.7, 29], "600 K": [0.034, 0.34, 3.3, 26], "900 K": [0.028, 0.28, 2.7, 23]}, "conductivity_over_relaxation_time_by_axis_1e18_per_ohm_m_s": {"a": {"300 K": [0.037, 0.37, 3.6, 28], "600 K": [0.033, 0.33, 3.2, 25], "900 K": [0.027, 0.27, 2.6, 22]}, "c": {"300 K": [0.051, 0.48, 3.8, 31], "600 K": [0.037, 0.37, 3.4, 28], "900 K": [0.03, 0.3, 2.9, 24]}}, "fermi_level_below_the_valence_band_top_eV": {"300 K": [-0.07, -0.01, 0.08, 0.25], "600 K": [-0.22, -0.1, 0.03, 0.22], "900 K": [-0.41, -0.23, -0.04, 0.18]}, "conductivity_mass_in_electron_masses": {"300 K": [0.68, 0.69, 0.77, 0.98], "600 K": [0.82, 0.82, 0.86, 1.1], "900 K": [1.0, 1.0, 1.0, 1.2]}, "seebeck_mass_in_electron_masses": {"300 K": [0.84, 0.88, 1.2, 2.1], "600 K": [1.4, 1.4, 1.6, 2.2], "900 K": [1.8, 1.8, 1.9, 2.3]}, "highest_power_factor_over_relaxation_time_1e10_W_per_m_K2_s": {"300 K": 11, "600 K": 37, "900 K": 59}, "doping_at_that_power_factor_per_cm3": {"300 K": 1e+21, "600 K": 1e+21, "900 K": 1e+21}, "seebeck_coefficient_at_that_power_factor_microvolt_per_K": {"300 K": 63, "600 K": 119, "900 K": 161}, "with_a_coefficient_of_at_least_100_microvolt_per_K": {"highest_power_factor_over_relaxation_time_1e10_W_per_m_K2_s": {"300 K": 9.5}, "doping_at_that_power_factor_per_cm3": {"300 K": 3e+20}, "seebeck_coefficient_at_that_power_factor_microvolt_per_K": {"300 K": 101}}, "gap_of_these_bands_eV": 2.59}, "ground_state": {"method": "r²SCAN", "program": "dft", "energy_above_hull_meV_per_atom": 35, "magnetic_order": "none"}, "notes_on_the_results": {"notes": ["The bands are r²SCAN's, corrected by a fit to HSE06's own levels at 63 k-points. Near the edges the fit misses a point that is left out of it by about 17 meV, on average.", "The bands have a gap of 2.59 eV, against a gap of 1.80 eV in r²SCAN with spin–orbit coupling.", "Within 0.3 eV of their top, the valence bands have maxima at Γ (one valley) and at Γ (one valley, 0.12 eV lower). Near the conduction band's bottom the fit misses one of HSE06's own levels by 43 meV.", "The highest power factor is sought among the dopings of 10¹⁷ to 10²¹ per cm³ that give the coefficient the carriers' own sign, and leave the Fermi level within 0.5 eV of the gap. At 300, 600 and 900 K it is still rising at one of those limits. At 300 K its coefficient is under 100 μV/K in size, so the carriers' own conduction of heat would leave a poor thermoelectric."], "on_the_method": {"known_error": "In our only tests with gaps over 1 eV in r²SCAN, on three oxides and TiCoSb, whose gaps reach 2.2 eV, it fell short of all 14 measured coefficients, typically by a third."}}, "run_times": {"this_property": ["r²SCAN+SOC single point with band energies, 5 runs (8 atoms, 75 k-points): from 15 s (bands at 21 k-points) to 31 s (bands at 121 k-points) on 16 vCPUs (AMD EPYC), summing to 1.9 min.", "r²SCAN+SOC single point with band energies, 4 runs (8 atoms, 75 k-points): from 22 s (bands at 3 k-points) to 28 s (bands at 13 k-points) on 4 vCPUs (AMD EPYC), summing to 96 s.", "Gaussian-process model of a hybrid's correction to the bands, 5 runs: 2 to 3 s each on 4 vCPUs (AMD EPYC), summing to 11 s.", "HSE06+SOC single point with band energies, 4 runs (8 atoms, 3×3×3 k-mesh, light settings): from 2.1 min (bands at 13 k-points) to 2.2 min (bands at 18 k-points) on 16 vCPUs (AMD EPYC), summing to 8.8 min.", "BoltzTraP2, band interpolation and Boltzmann transport (8 atoms, 16 bands, 320 irreducible k-points): 20 s on 4 vCPUs (AMD EPYC).", "BoltzTraP2, band interpolation and search for valleys (8 atoms, 16 bands, 320 irreducible k-points): 20 s on 4 vCPUs (AMD EPYC).", "Together these used 3.0 vCPU-hours."]}}